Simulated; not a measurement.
{"formula": "KCu3S2", "space_group": "C2/m", "property": "effective masses", "method": {"name": "r²SCAN without spin–orbit coupling or phonons, as the bare bands' conductivity masses, averaged over each edge's carriers at 300 K", "program": "The DFT code and BoltzTraP2 26.3.1"}, "notes": ["A carrier's mass is the harmonic mean over directions.", "The distance to the next band is the least at one k-point, among the states within 0.1 eV of the edge.", "Coordinates of k are in the reciprocal axes of the conventional cell.", "The remaining notes are on the crystal's structure and ground state.", "A real form can lie above another if it is made at high pressure or temperature. DFT can also misrank two forms, as r²SCAN puts rutile above anatase, and hcp Co above bcc.", "r²SCAN puts Cu's and Ag's filled d levels too high, so such a compound's gap is typically 0.6 to 1.1 eV too narrow, and can close."], "caution": "Some of these results are doubtful; see the notes after them.", "structure": {"cell": {"a": 14.52, "b": 3.869, "c": 8.246, "beta": 113.04}, "sites": [["K", "4i", 0.1338, 0, 0.0434], ["Cu", "4i", 0.0649, 0, 0.4115], ["Cu", "4i", 0.31, 0, 0.5799], ["Cu", "4i", 0.4061, 0, 0.3614], ["S", "4i", 0.1935, 0, 0.691], ["S", "4i", 0.4774, 0, 0.7589]], "relaxed_in": "r²SCAN", "starting_structure": "a measured one from the Crystallography Open Database"}, "values": {"electron_mass_mₑ": 0.32, "electron_masses_by_direction_mₑ": {"at 9° from the normal to the ab plane": 0.28, "along b": 0.33, "at 9° from a": 0.36}, "electron_density_of_states_mass_mₑ": 0.3, "effective_density_of_conduction_states_at_300_K_per_cm3": 4.2e+18, "conduction_bottom_at": "Γ", "distance_to_the_next_conduction_band_eV": 0.57, "hole_mass_mₑ": 0.85, "hole_masses_by_direction_mₑ": {"along b": 0.32, "at 24° from the normal to the ab plane": 3.8, "along [10−1]": 11}, "hole_density_of_states_mass_mₑ": 2.1, "effective_density_of_valence_states_at_300_K_per_cm3": 7.6e+19, "valence_top_at": "zone-boundary point k = (1, 0, −0.5)", "distance_to_the_next_valence_band_eV": 0.04}, "ground_state": {"method": "r²SCAN", "program": "dft", "energy_above_hull_meV_per_atom": 23, "magnetic_order": "none"}, "notes_on_the_results": {"notes": ["The gap of these bands, 0.77 eV, is well under HSE06's with spin–orbit coupling, 1.53, so a light band's mass is probably too light.", "The remaining notes are on the crystal's structure and ground state.", "The crystal lies 23 meV per atom above another structure of this formula, one built by analogy with a form of CsCu₃S₂, in space group P-3m1."], "on_the_method": {"known_error": "These bands' gap is far from HSE06's, which our tests don't cover, and a light band's mass can then be off by a factor of two or more."}}, "run_times": {"this_property": ["r²SCAN single point with band energies, 5 runs (12 atoms, 108 k-points): from 9 s (bands at 69 k-points) to 14 s (bands at 320 k-points) on 16 vCPUs (AMD EPYC), summing to 59 s.", "r²SCAN single point with band energies (12 atoms, 108 k-points, bands at 45 k-points): 16 s on 4 vCPUs (AMD EPYC).", "BoltzTraP2, band interpolation and Boltzmann transport (12 atoms, 4 bands, 578 irreducible k-points): 35 s on 4 vCPUs (AMD EPYC).", "Together these used 19 vCPU-minutes."]}}